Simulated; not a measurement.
{"material": "amorphous SiO₂/largely crystalline HfO₂ with an oxide layer of Sr, at 10.9×10¹⁴ cations/cm²", "family": "thinner and thicker dipole layers between amorphous silica and largely crystalline hafnia", "design": {"dopant": "Sr", "codopant": null, "share": 50, "cations": 12}, "added_cations_1e14_per_cm2": {"Sr": 10.88}, "method": "Learned potentials made this structure. NEP89 quenched the two films, and PET-MAD relaxed them, and then, with every mass set to 25 u, melted the middle of the stack at 5000 K, held it at 3200 K for 4.5 ps, cooled it to 1400 K in 9 ps and then to 100 K, and relaxed it. r²SCAN at 500 eV (PAW, Γ point, dipole correction) then relaxed it for up to 12 steps, towards 0.12 eV/Å. Atoms tagged 0 stayed where the potentials put them, and those tagged 2 moved as one body. The undoped stacks' and crystalline oxides' values were calculated beforehand in the DFT code, with the same PAW files. A threshold shift is the vacuum step of a blank, which is the same stack with a layer of HfO₂, less this stack's. The blank's layer has as many cations as this one. What HSE06 adds to the blank is taken from a blank with eight. No cell was tested for whether bonds still join the silica to the hafnia.", "check_against_measurements": "At this dose the method failed its check. With La, Al and Y, mean shifts from the blank were 0.37 V off, where predicting no shift gives 0.29, though the three came out in the measured order. From the stack with no layer, which wasn't the check's zero, they were 0.20 V off. The measured values were interpolated or scaled from other doses, and the other elements and quantities are unchecked at this one. Measured with Sr alone, in other stacks: the most negative of five caps of unknown dose (Kirsch et al., Applied Physics Letters, 2008), whose shifts were 0.25 to 0.6 V in size (Sivasubramani et al., VLSI Symposium 2007).", "limits": "There is no silicon channel, gate metal or fixed charge, and the layer was put at the interface by hand. The potentials have no explicit long-range electrostatics. PET-MAD's energies favour large dipoles more than r²SCAN's do, so it probably exaggerates differences between layers. The slab's free faces can set its gap. The melt's height is fixed by an assumed volume for each oxide, which the added thickness mostly repeats.", "note": "This is one small glass. Its step scatters from glass to glass by 0.6 to 1.2 V, depending on the layer, so only the mean of many is a prediction. A state's shares are as the DFT code divides it among the atoms, and another division would give other shares.", "zero_of_the_shifts": "The blank only adds HfO₂ to HfO₂, which should shift nothing, yet its vacuum step lies 0.41 ± 0.05 V from that of the stack with no layer, for an unknown cause. So the zero of these shifts is unsure by about that much, and those from the blank were mostly more negative than the measured ones.", "threshold_shift_of_all_cells_V": {"mean": -1.608, "standard_error": 0.092, "cells": 128, "mean_from_the_stack_with_no_layer": -1.198}, "r2SCAN": {"vacuum_step_hafnia_less_silica_eV": -0.035, "slab_gap_eV": 3.09, "highest_filled_state_shares": {"O": 0.9, "Si": 0.0, "Hf": 0.0, "Sr": 0.09}, "lowest_empty_state_shares": {"O": 0.64, "Si": 0.24, "Hf": 0.01, "Sr": 0.12}, "threshold_shift_V": -1.957, "largest_force_left_eV_per_angstrom": 0.298, "dopants": {"Sr": {"effective_coordination_number": 5.14, "oxygen_bond_angstrom": 2.518, "share_of_its_oxygens_on_Si": 0.45, "share_of_its_oxygens_on_Hf": 0.48}}, "Si_O_Si_bridges": 43, "oxygens_on_one_Si": 10, "O_O_bonds": 0}, "structure_from_the_learned_potentials": {"cell_angstrom": [10.5, 10.5, 31.0], "elements": "O O Si O Si Si Si O O O O Si O O O O O O O Si O Si O Si O Si Si O O Si O Si O O O O O Si O O Si O Si Si O O Si O O O O Si Si O O O Si O Si O O O O O O O O Si O Si Si O Hf O O Hf O Hf O O Hf O Hf O O O O O Hf Hf O O Hf O O O O Hf O O Hf O O O O O O O Hf Hf O O O O Hf O Hf O Hf Hf O O Hf Hf Hf O O Hf O O Hf O Hf O O O O Hf O Hf O O O O Sr O O Sr Sr Sr Sr O O O O O O O Sr O Sr Sr O Sr Sr Sr Sr O", "tags": "011100011011011010010101011011011011110001000101111110110001100010011101221111111222212112211211212112111122122121222221122211212222211122112121111111111111111111111111", "positions_angstrom": [[1.367, 3.552, 9.198], [3.4, 5.13, 10.44], [6.942, 4.787, 9.706], [4.968, 3.314, 11.253], [2.68, 0.043, 7.403], [1.785, 3.06, 7.702], [7.221, 2.867, 6.087], [8.517, 9.891, 14.213], [10.004, 10.049, 11.996], [1.906, 1.447, 7.635], [7.491, 9.727, 11.713], [3.06, 8.181, 12.25], [5.672, 4.278, 8.79], [4.334, 6.45, 15.554], [4.631, 5.378, 12.914], [3.459, 10.0, 8.749], [5.701, 1.838, 13.341], [0.466, 3.497, 6.777], [2.461, 7.602, 8.729], [1.14, 1.778, 14.804], [6.526, 1.433, 5.686], [3.916, 7.951, 15.179], [8.234, 2.994, 7.439], [7.293, 0.211, 10.413], [9.153, 5.465, 6.709], [4.733, 4.913, 11.418], [8.649, 2.481, 11.221], [6.089, 9.77, 6.92], [8.578, 1.232, 10.175], [8.576, 10.395, 12.722], [8.081, 5.749, 9.028], [0.737, 9.949, 10.952], [2.134, 3.278, 11.7], [5.876, 3.805, 6.3], [2.552, 2.363, 15.319], [2.211, 6.858, 12.679], [6.11, 5.65, 10.822], [1.952, 4.384, 10.485], [10.291, 7.312, 8.022], [7.688, 7.738, 7.497], [4.943, 3.433, 7.611], [0.445, 0.64, 15.648], [8.811, 6.591, 7.83], [9.366, 3.856, 6.557], [3.839, 0.305, 6.255], [3.906, 8.217, 10.878], [5.399, 0.698, 6.652], [3.655, 1.126, 11.938], [0.85, 5.527, 10.874], [8.567, 4.484, 13.75], [1.833, 9.226, 11.951], [0.713, 6.268, 12.325], [9.987, 3.909, 13.334], [5.242, 8.067, 8.71], [7.712, 3.622, 10.571], [10.008, 7.228, 12.64], [3.756, 8.474, 9.281], [8.5, 3.417, 5.168], [6.584, 8.789, 8.087], [5.951, 1.029, 10.712], [4.915, 8.975, 15.952], [1.533, 9.385, 7.107], [3.312, 3.668, 7.4], [7.314, 9.8, 9.136], [8.328, 1.55, 12.587], [0.505, 9.265, 9.499], [5.182, 1.82, 7.842], [2.136, 1.671, 11.882], [9.959, 3.239, 11.824], [5.133, 1.849, 11.861], [1.046, 8.33, 8.286], [1.31, 0.944, 10.694], [8.345, 9.695, 24.298], [4.847, 0.63, 25.825], [3.147, 9.47, 20.2], [1.302, 0.106, 20.211], [1.333, 3.827, 22.073], [4.83, 5.598, 20.556], [8.305, 9.454, 22.165], [4.865, 9.447, 22.135], [9.916, 3.053, 21.656], [10.093, 5.563, 24.017], [1.341, 4.444, 24.302], [3.095, 0.307, 24.014], [3.094, 5.554, 24.007], [1.342, 9.537, 22.158], [10.095, 0.312, 24.006], [6.565, 9.572, 20.215], [8.134, 5.512, 20.14], [6.595, 7.03, 25.399], [1.343, 0.629, 25.826], [1.036, 4.088, 17.526], [4.844, 0.326, 20.45], [1.34, 3.071, 25.776], [2.758, 1.484, 20.571], [9.758, 4.261, 20.107], [4.84, 3.072, 25.78], [6.491, 1.975, 17.84], [3.093, 3.028, 23.82], [10.018, 9.398, 20.128], [6.608, 2.898, 21.655], [8.342, 5.882, 25.832], [3.406, 6.847, 19.848], [3.433, 4.113, 20.03], [1.217, 7.048, 21.434], [4.903, 1.756, 21.903], [10.094, 8.285, 23.82], [6.594, 8.284, 23.816], [6.564, 8.142, 21.643], [10.095, 7.033, 25.404], [4.844, 5.881, 25.821], [6.368, 6.817, 20.014], [10.095, 3.036, 23.819], [8.245, 4.252, 22.185], [3.095, 7.027, 25.395], [3.094, 8.28, 23.811], [10.096, 1.779, 25.4], [6.596, 0.311, 24.008], [6.595, 1.777, 25.404], [3.215, 3.02, 21.704], [1.557, 0.31, 18.314], [8.346, 0.629, 25.826], [1.344, 9.694, 24.298], [3.095, 1.777, 25.404], [10.116, 8.207, 21.74], [4.88, 4.272, 22.194], [8.344, 8.324, 25.772], [3.055, 8.028, 21.604], [4.844, 8.322, 25.769], [8.346, 3.071, 25.774], [4.844, 4.439, 24.301], [6.595, 5.558, 24.01], [8.345, 4.446, 24.304], [4.681, 0.674, 18.463], [8.294, 1.724, 21.806], [8.505, 7.001, 21.467], [1.346, 8.323, 25.77], [4.846, 9.693, 24.298], [8.242, 0.518, 18.35], [8.308, 0.253, 20.331], [1.346, 5.882, 25.828], [10.34, 1.522, 20.359], [6.589, 3.032, 23.823], [6.49, 4.273, 20.09], [3.074, 4.725, 14.559], [7.757, 6.872, 15.606], [0.69, 5.018, 13.428], [1.361, 5.355, 19.578], [3.019, 2.584, 17.984], [4.403, 0.642, 14.913], [7.4, 9.213, 16.496], [6.41, 0.914, 16.179], [5.184, 3.373, 17.267], [2.385, 8.312, 15.596], [8.527, 6.083, 18.365], [3.998, 8.499, 13.535], [10.43, 2.906, 14.549], [7.996, 3.207, 17.073], [7.603, 2.371, 14.777], [6.567, 1.624, 20.0], [7.519, 6.674, 13.309], [9.554, 5.133, 16.482], [4.793, 6.938, 22.052], [10.148, 1.942, 17.769], [3.262, 9.118, 17.856], [6.294, 5.584, 17.078], [0.441, 9.08, 14.344], [1.448, 1.208, 13.277]]}, "structure_after_r2SCAN": {"cell_angstrom": [10.5, 10.5, 31.0], "elements": "O O Si O Si Si Si O O O O Si O O O O O O O Si O Si O Si O Si Si O O Si O Si O O O O O Si O O Si O Si Si O O Si O O O O Si Si O O O Si O Si O O O O O O O O Si O Si Si O Hf O O Hf O Hf O O Hf O Hf O O O O O Hf Hf O O Hf O O O O Hf O O Hf O O O O O O O Hf Hf O O O O Hf O Hf O Hf Hf O O Hf Hf Hf O O Hf O O Hf O Hf O O O O Hf O Hf O O O O Sr O O Sr Sr Sr Sr O O O O O O O Sr O Sr Sr O Sr Sr Sr Sr O", "tags": "011100011011011010010101011011011011110001000101111110110001100010011101221111111222212112211211212112111122122121222221122211212222211122112121111111111111111111111111", "positions_angstrom": [[1.367, 3.552, 9.198], [3.339, 5.212, 10.493], [6.892, 4.84, 9.723], [4.866, 3.289, 11.039], [2.68, 0.043, 7.403], [1.785, 3.06, 7.702], [7.221, 2.867, 6.087], [8.342, 9.825, 14.149], [9.782, 10.159, 11.965], [1.906, 1.447, 7.635], [7.291, 9.842, 11.723], [2.904, 8.353, 12.222], [5.672, 4.278, 8.79], [3.928, 6.739, 15.444], [4.708, 5.068, 12.978], [3.459, 10.0, 8.749], [5.283, 1.734, 13.107], [0.466, 3.497, 6.777], [2.461, 7.602, 8.729], [0.922, 1.858, 14.684], [6.526, 1.433, 5.686], [3.585, 8.269, 15.205], [8.234, 2.994, 7.439], [7.159, 0.26, 10.375], [9.153, 5.465, 6.709], [4.68, 4.852, 11.41], [8.508, 2.536, 11.288], [6.089, 9.77, 6.92], [8.416, 1.312, 10.217], [8.359, 10.533, 12.753], [8.081, 5.749, 9.028], [0.528, 10.036, 10.926], [2.006, 3.366, 11.681], [5.876, 3.805, 6.3], [2.212, 2.54, 15.333], [2.135, 6.958, 12.582], [6.009, 5.698, 10.808], [1.891, 4.456, 10.468], [10.291, 7.312, 8.022], [7.688, 7.738, 7.497], [4.943, 3.433, 7.611], [0.215, 0.685, 15.457], [8.811, 6.591, 7.83], [9.366, 3.856, 6.557], [3.839, 0.305, 6.255], [3.837, 8.326, 10.896], [5.399, 0.698, 6.652], [3.374, 1.15, 11.437], [0.78, 5.606, 10.774], [8.445, 4.764, 13.625], [1.656, 9.353, 11.903], [0.637, 6.351, 12.229], [9.821, 4.053, 13.309], [5.242, 8.067, 8.71], [7.605, 3.695, 10.627], [9.944, 7.347, 12.467], [3.756, 8.474, 9.281], [8.5, 3.417, 5.168], [6.584, 8.789, 8.087], [5.753, 0.983, 10.495], [4.582, 9.264, 16.019], [1.533, 9.385, 7.107], [3.312, 3.668, 7.4], [7.314, 9.8, 9.136], [8.077, 1.684, 12.665], [0.505, 9.265, 9.499], [5.182, 1.82, 7.842], [1.928, 1.753, 11.734], [9.829, 3.293, 11.834], [4.858, 1.782, 11.594], [1.046, 8.33, 8.286], [0.957, 1.068, 10.634], [7.771, 10.863, 23.965], [4.273, 1.798, 25.492], [2.595, 10.591, 19.949], [0.753, 1.242, 19.959], [0.787, 4.963, 21.693], [4.273, 6.769, 20.211], [7.765, 10.606, 21.855], [4.31, 10.604, 21.823], [9.353, 4.246, 21.307], [9.518, 6.731, 23.684], [0.766, 5.612, 23.969], [2.521, 1.475, 23.681], [2.519, 6.722, 23.674], [0.783, 10.652, 21.846], [9.521, 1.48, 23.673], [6.04, 10.714, 19.96], [7.575, 6.702, 19.791], [6.02, 8.198, 25.066], [0.768, 1.797, 25.494], [0.574, 4.812, 17.219], [4.312, 1.413, 20.159], [0.766, 4.239, 25.443], [2.248, 2.616, 20.218], [9.207, 5.47, 19.762], [4.265, 4.24, 25.447], [6.073, 2.561, 17.432], [2.518, 4.196, 23.487], [9.486, 10.53, 19.851], [6.041, 4.063, 21.277], [7.768, 7.05, 25.5], [2.829, 7.979, 19.493], [2.962, 5.206, 19.644], [0.658, 8.152, 21.084], [4.363, 2.907, 21.561], [9.519, 9.454, 23.486], [6.019, 9.452, 23.482], [6.013, 9.283, 21.349], [9.52, 8.201, 25.071], [4.27, 7.049, 25.488], [5.819, 7.988, 19.727], [9.521, 4.204, 23.486], [7.651, 5.434, 21.815], [2.52, 8.195, 25.062], [2.52, 9.448, 23.478], [9.521, 2.947, 25.067], [6.021, 1.479, 23.675], [6.021, 2.945, 25.071], [2.678, 4.166, 21.357], [1.035, 1.309, 18.069], [7.771, 1.797, 25.493], [0.77, 10.862, 23.964], [2.52, 2.945, 25.071], [9.574, 9.309, 21.429], [4.322, 5.434, 21.84], [7.769, 9.492, 25.439], [2.467, 9.145, 21.318], [4.269, 9.49, 25.436], [7.772, 4.239, 25.441], [4.269, 5.607, 23.968], [6.021, 6.727, 23.677], [7.77, 5.614, 23.971], [4.225, 1.504, 18.091], [7.72, 2.916, 21.493], [7.942, 8.159, 21.146], [0.772, 9.491, 25.437], [4.271, 10.861, 23.965], [7.781, 1.48, 18.134], [7.804, 1.387, 20.116], [0.772, 7.05, 25.495], [9.8, 2.66, 20.1], [6.015, 4.2, 23.49], [5.934, 5.446, 19.665], [2.921, 4.823, 14.59], [7.271, 7.176, 15.246], [0.572, 5.123, 13.333], [0.872, 6.361, 19.149], [2.545, 3.397, 17.73], [4.149, 0.966, 14.998], [7.098, 9.465, 16.345], [6.26, 1.378, 15.876], [4.723, 3.809, 16.348], [2.067, 8.648, 15.619], [7.986, 7.278, 17.993], [3.723, 8.763, 13.548], [10.228, 2.994, 14.465], [7.432, 3.992, 16.731], [6.528, 3.397, 14.364], [6.004, 2.742, 19.631], [7.451, 7.076, 13.007], [9.017, 5.8, 16.314], [4.211, 8.086, 21.727], [9.65, 2.588, 17.167], [2.665, 9.934, 17.688], [5.81, 6.042, 16.803], [0.241, 9.165, 14.215], [1.434, 1.305, 13.208]]}, "run_times": ["melt and quench of 2 cells with the learned potential PET-MAD, 64 runs (168 atoms): 3,206 to 5,577 s each on 4 vCPUs (AMD EPYC, Intel Xeon).", "r²SCAN relaxation, 128 runs (168 atoms): 98 to 1,326 s each on 16 vCPUs (AMD EPYC, Intel Xeon).", "HSE06 single point, 4 runs (168 atoms): 426 to 1,154 s each on 16 vCPUs (AMD EPYC, Intel Xeon)."]}